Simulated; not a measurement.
{"material": "amorphous Al₅₄Lu₄₆ oxynitride with 19% N", "family": "amorphous high-κ oxides", "design": {"base": "Al", "second": "Lu", "second_percent": 46, "third": null, "third_percent": 0, "fourth": null, "fourth_percent": 0, "nitrogen": 19}, "nominal_atomic_percent": {"Al": 22.79, "Lu": 19.41, "N": 10.98, "O": 46.82}, "method": "One cell of this glass, which learned potentials quenched from the melt and DFT then relaxed. One cell's values scatter about the glass's. Springs kept the hot anions from pairing. So fast a quench leaves more disorder than a real glass has, and the composition may really crystallise or unmix. VASP then calculated the cells in r²SCAN+rVV10 at one k-point, without spin. A cell counts as relaxed if no force is over 0.15 eV/Å. A learned potential proposes how the ions follow a strain or a field, and directions in which it slides are pinned. That can leave one cell's modulus a fifth too high. The moduli are Voigt's averages, an upper bound. Neighbours are counted within 1.32 times the cation's usual distance to its three nearest anions, and their means are over the cations. The mean bond length averages each kind of bond's median. The formation energy is from the elements' crystals and molecules, whose runs had their own cutoff and k-meshes, with no correction. The electrons' responses are plain r²SCAN's. The spectrum is of independent electrons on a finer mesh, with the empty bands raised by HSE06's shift. Tauc's line is fitted where α is 30,000 to 200,000 per cm, and no gap is given where it ends well below the cells' lowest transitions. The index is at 633 nm, from ε∞ in a finite field, with that spectrum's dispersion.", "check_against_measurements": {"summary": "Against measurements on dense films and bulk glasses of oxides and oxynitrides, this method's mean error, and its root-mean-square error in a change, were: density 1% low and 5% (45 cases); Young's modulus 18% low and 21% (29 cases); index 1% high and 3% (34 cases); dielectric constant κ 3% low and 37% (76 cases); Tauc gap 13% low and 23% (31 cases, and 1 with no value). Over amorphous materials of all sorts, they were 1% high and 2% for 50 bond lengths, and 1% high and 13% for 53 coordination numbers. No formation energy or thermal conductivity was compared.", "properties": {"density": {"bar": "met", "least_change_taken_as_resolved": "12%"}, "Young's modulus": {"bar": "missed, with an error in a change of 21% (23% among films), against a bar of 11% and 64% for predicting no change", "least_change_taken_as_resolved": "26%"}, "refractive index": {"bar": "missed, with an error in a change of 4.1% among films, against a bar of 3.5% and 19% for predicting no change", "least_change_taken_as_resolved": "7%"}, "dielectric constant κ": {"bar": "missed, with an error in a change of 37% (45% among films), against a bar of 15% and 90% for predicting no change", "least_change_taken_as_resolved": "57%"}, "Tauc gap": {"bar": "missed, with an error in a change of 23%, against a bar of 9% and 39% for predicting no change", "least_change_taken_as_resolved": "26%"}, "mean bond length": {"bar": "missed, with an error in a change of 2.7% among films, against a bar of 2% and 22% for predicting no change", "least_change_taken_as_resolved": "4%"}, "mean coordination number": {"bar": "missed, with an error in a change of 13% (15% among films), against a bar of 10% and 69% for predicting no change", "least_change_taken_as_resolved": "17%"}}}, "atoms_in_the_cell": {"Al": 22, "Lu": 19, "N": 11, "O": 45}, "density_g_per_cm3": 6.417, "youngs_modulus_gpa": 147.463, "mean_coordination": 5.122, "mean_bond_length_angstrom": 2.071, "formation_energy_ev_per_atom": -3.04, "static_dielectric_constant": 11.96, "refractive_index": 1.923, "tauc_gap_ev": 4.508, "bulk_modulus_gpa": 109.372, "shear_modulus_gpa": 57.815, "electronic_dielectric_constant": 3.592, "hse06_gap_between_levels_at_gamma_ev": 4.038, "failures": [], "structure_from_the_learned_potential": {"cubic_cell_side_angstrom": 10.766, "positions_angstrom": {"Al": [[5.771, 5.424, 1.101], [7.657, 8.568, 0.059], [5.478, 1.178, 8.003], [7.01, 2.955, 10.258], [1.805, 9.213, 9.975], [3.139, 4.363, 1.207], [8.559, 5.226, 0.849], [2.653, 2.319, 2.715], [8.408, 7.789, 5.91], [4.604, 0.475, 4.147], [6.866, 7.329, 2.588], [5.204, 3.741, 7.97], [2.396, 4.951, 4.363], [8.161, 5.05, 3.936], [7.311, 5.793, 8.943], [0.133, 4.636, 2.411], [2.092, 10.669, 4.487], [2.074, 7.597, 5.736], [5.036, 3.837, 3.856], [0.654, 0.484, 9.1], [0.512, 0.054, 1.858], [8.892, 1.864, 7.85]], "Lu": [[3.951, 7.911, 3.49], [7.377, 9.44, 8.113], [3.51, 9.734, 7.484], [8.235, 10.168, 3.375], [4.715, 7.629, 10.09], [0.032, 2.293, 4.755], [10.723, 3.756, 9.927], [2.512, 5.639, 9.014], [3.074, 2.337, 6.263], [3.192, 2.406, 9.752], [5.214, 6.663, 6.298], [8.628, 2.514, 2.346], [10.362, 7.952, 0.905], [10.217, 7.17, 8.721], [7.126, 1.905, 5.408], [10.571, 9.883, 6.483], [10.279, 4.99, 6.527], [0.012, 7.714, 3.943], [8.787, 0.43, 10.589]], "N": [[2.112, 6.736, 4.156], [7.493, 5.606, 2.325], [1.922, 4.135, 2.732], [7.034, 4.801, 10.536], [9.225, 9.049, 4.858], [9.816, 3.851, 1.142], [5.558, 2.514, 9.289], [1.351, 1.072, 3.169], [8.031, 8.54, 1.841], [4.076, 2.251, 3.955], [0.776, 10.526, 0.032]], "O": [[3.913, 7.082, 8.171], [9.512, 0.564, 1.837], [4.734, 4.558, 2.249], [1.374, 9.176, 5.179], [0.423, 9.149, 2.476], [9.412, 6.306, 10.536], [9.245, 8.911, 10.064], [3.556, 1.099, 8.078], [4.107, 5.569, 0.02], [3.536, 0.248, 5.602], [1.219, 7.551, 10.111], [8.866, 1.409, 4.245], [8.841, 6.206, 5.129], [9.811, 0.42, 8.317], [9.42, 2.918, 6.562], [9.209, 8.491, 7.403], [5.482, 10.19, 7.767], [10.507, 6.351, 2.341], [6.073, 5.222, 7.766], [6.347, 0.276, 4.245], [7.026, 10.1, 10.176], [9.72, 4.084, 3.813], [1.357, 9.795, 8.257], [3.74, 8.161, 5.81], [3.587, 9.977, 3.366], [4.129, 4.884, 5.001], [0.512, 5.158, 8.424], [8.682, 2.54, 9.448], [3.335, 2.52, 1.091], [6.838, 7.902, 6.66], [3.521, 9.297, 9.855], [1.419, 3.907, 5.546], [8.758, 5.749, 7.937], [3.429, 3.92, 8.044], [6.848, 7.508, 9.553], [5.332, 2.5, 6.631], [1.067, 0.906, 5.917], [7.371, 1.894, 0.849], [6.862, 3.764, 4.262], [5.438, 7.264, 1.441], [1.932, 4.288, 10.59], [7.419, 1.003, 7.375], [5.91, 7.363, 4.097], [0.663, 7.062, 6.641], [1.086, 2.148, 9.09]]}}, "structure_relaxed_by_dft": {"cubic_cell_side_angstrom": 10.743, "positions_angstrom": {"Al": [[5.754, 5.412, 1.1], [7.68, 8.558, 0.081], [5.438, 1.166, 8.007], [6.982, 2.96, 10.232], [1.795, 9.238, 9.978], [3.112, 4.366, 1.219], [8.546, 5.175, 0.854], [2.65, 2.298, 2.706], [8.355, 7.782, 5.904], [4.605, 0.485, 4.144], [6.872, 7.29, 2.594], [5.184, 3.73, 7.94], [2.392, 4.941, 4.345], [8.124, 5.039, 3.929], [7.288, 5.786, 8.91], [0.118, 4.581, 2.433], [2.126, 10.633, 4.462], [2.066, 7.587, 5.651], [5.02, 3.82, 3.849], [0.668, 0.524, 9.04], [0.519, 0.042, 1.848], [8.869, 1.869, 7.851]], "Lu": [[3.973, 7.874, 3.415], [7.386, 9.445, 8.125], [3.501, 9.651, 7.474], [8.198, 10.137, 3.359], [4.734, 7.677, 10.086], [0.047, 2.265, 4.723], [10.644, 3.855, 9.899], [2.535, 5.671, 9.017], [3.024, 2.335, 6.273], [3.155, 2.42, 9.725], [5.198, 6.639, 6.254], [8.54, 2.483, 2.379], [10.381, 7.842, 0.898], [10.234, 7.158, 8.663], [7.147, 1.911, 5.437], [10.547, 9.876, 6.453], [10.241, 4.962, 6.462], [10.719, 7.689, 3.95], [8.818, 0.47, 10.562]], "N": [[2.117, 6.719, 4.074], [7.458, 5.565, 2.305], [1.905, 4.1, 2.735], [7.017, 4.803, 10.512], [9.174, 9.041, 4.856], [9.774, 3.771, 1.183], [5.526, 2.516, 9.27], [1.35, 1.052, 3.174], [8.062, 8.462, 1.85], [4.052, 2.249, 3.953], [0.778, 10.586, 0.013]], "O": [[3.909, 7.157, 8.158], [9.496, 0.547, 1.845], [4.71, 4.552, 2.247], [1.372, 9.173, 5.136], [0.453, 9.101, 2.432], [9.542, 6.117, 10.493], [9.264, 8.824, 10.043], [3.515, 1.077, 8.075], [4.096, 5.585, 0.029], [3.545, 0.23, 5.596], [1.267, 7.549, 10.082], [8.876, 1.36, 4.266], [8.771, 6.205, 5.118], [9.781, 0.418, 8.299], [9.337, 2.9, 6.531], [9.183, 8.469, 7.373], [5.458, 10.157, 7.814], [10.456, 6.284, 2.369], [6.047, 5.215, 7.746], [6.344, 0.312, 4.229], [7.052, 10.084, 10.206], [9.69, 4.078, 3.856], [1.338, 9.762, 8.245], [3.726, 8.139, 5.766], [3.602, 9.963, 3.339], [4.128, 4.883, 4.992], [0.566, 5.186, 8.33], [8.654, 2.576, 9.427], [3.331, 2.524, 1.088], [6.803, 7.894, 6.686], [3.509, 9.335, 9.9], [1.406, 3.916, 5.525], [8.745, 5.722, 7.923], [3.42, 3.939, 8.011], [6.875, 7.49, 9.56], [5.311, 2.475, 6.622], [1.088, 0.923, 5.944], [7.34, 1.884, 0.828], [6.838, 3.748, 4.254], [5.414, 7.263, 1.476], [1.905, 4.311, 10.588], [7.39, 0.994, 7.412], [5.938, 7.332, 4.11], [0.602, 7.074, 6.492], [1.034, 2.206, 9.021]]}}, "run_times": ["melt and quench on the learned potential PET-MAD-S 1.6 (with VASP's single points, to correct its pressure), 6 runs (97 to 102 atoms): 7,724 to 9,796 s each on 4 vCPUs (AMD EPYC).", "r²SCAN+rVV10 relaxation in VASP, 6 runs (97 to 102 atoms): 1,129 to 4,183 s each on 16 vCPUs (AMD EPYC, Intel Xeon).", "r²SCAN response to a field in VASP, 4 runs (97 to 102 atoms): 2,115 to 3,963 s each on 16 vCPUs (AMD EPYC, Intel Xeon).", "r²SCAN+rVV10 force constants in VASP, 4 runs (97 to 102 atoms): 781 to 1,633 s each on 16 vCPUs (AMD EPYC).", "r²SCAN+rVV10 elastic constants in VASP, 6 runs (97 to 102 atoms): 1,300 to 2,760 s each on 16 vCPUs (AMD EPYC, Intel Xeon).", "HSE06 levels in VASP, 4 runs (97 to 102 atoms): 319 to 799 s each on 16 vCPUs (AMD EPYC, Intel Xeon).", "r²SCAN optical spectrum in VASP, 4 runs (97 to 102 atoms): 948 to 1,978 s each on 16 vCPUs (AMD EPYC, Intel Xeon)."]}